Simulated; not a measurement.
{"formula": "CaAcBiTe", "space_group": "R3m", "property": "band gap", "method": {"name": "HSE06, without phonons or spin–orbit coupling, but for the values that name the coupling", "program": "dft", "known_error": "In our tests on 56 compounds of Tl, Pb or Bi, HSE06 without spin–orbit coupling missed the measured gap by 0.5 eV on average, and was usually too wide."}, "notes": ["The change that spin–orbit coupling makes to the gap is from HSE06 made self-consistent with it.", "The gap with the coupling is the one to compare with measurement.", "In our tests on 16 gaps under 4 eV, HSE06 with the coupling was 0.2 eV narrower than measured on average, and it can be 1 eV narrower in an ionic crystal.", "Coordinates of k are in the reciprocal axes of the conventional cell.", "The remaining notes are on the crystal's structure and ground state.", "The ground state's two gaps alone don't show whether spin–orbit coupling has inverted the bands."], "structure": {"cell": {"a": 4.73, "c": 22.679}, "sites": [["Ca", "3a", 0, 0, 0], ["Ac", "3a", 0, 0, 0.4941], ["Bi", "3a", 0, 0, 0.7434], ["Te", "3a", 0, 0, 0.2517]], "relaxed_in": "r²SCAN+rVV10", "starting_structure": "a calculated one from the Alexandria database"}, "values": {"band_gap_eV": 0.8, "gap_type": "indirect", "valence_top_at": "Γ", "conduction_bottom_at": "zone-boundary point k = (0, 0.5, 1)", "least_direct_gap_eV": 1.45, "least_direct_gap_at": "zone-boundary point k = (0, 0.5, 1)", "band_gap_with_spin_orbit_eV": 0.28, "least_direct_gap_with_spin_orbit_eV": 1.02}, "ground_state": {"method": "r²SCAN+rVV10", "program": "dft", "energy_above_hull_meV_per_atom": 70, "band_gap_eV": 0.62, "band_gap_with_spin_orbit_eV": 0.15, "magnetic_order": "none"}, "run_times": {"this_property": ["HSE06 single point with band energies (4 atoms, 108 k-points, bands at 1 k-point): 18 s on 16 vCPUs (Intel Xeon).", "HSE06+SOC single point with band energies (4 atoms, 108 k-points, bands at 1 k-point): 39 min on 32 vCPUs (Intel Xeon).", "Together these used 21 vCPU-hours."]}}